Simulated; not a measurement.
{"formula": "C12H11ClN4O", "space_group": "P-1", "property": "band gap", "method": {"name": "HSE06, without phonons or spin–orbit coupling, but for the values that name the coupling", "program": "dft", "known_error": ""}, "notes": ["HSE06's band edges were sought on its k-mesh, at points where the ground state's bands lie at or near their edges, and where its own levels pointed to a narrower gap. So a place that symmetry doesn't fix is usually taken from those bands, and is only rough.", "Coordinates of k are in the reciprocal axes of the conventional cell."], "values": {"band_gap_eV": 3.84, "gap_type": "indirect", "valence_top_at": "near k = (0.22, 0.13, −0.08)", "conduction_bottom_at": "zone-boundary point k = (0, 0.5, 0.5)", "least_direct_gap_eV": 3.93, "least_direct_gap_at": "zone-boundary point k = (0, 0, 0.5)", "band_gap_with_spin_orbit_eV": 3.84}, "structure": {"cell": {"a": 7.037, "b": 7.991, "c": 10.477, "alpha": 84.51, "beta": 82.93, "gamma": 78.88}, "sites": [["C", "2i", 0.0043, 0.1225, 0.1194], ["C", "2i", 0.0689, 0.2299, 0.018], ["C", "2i", 0.0641, 0.6646, 0.056], ["C", "2i", 0.1941, 0.8812, 0.8522], ["C", "2i", 0.2504, 0.3147, 0.4155], ["C", "2i", 0.262, 0.666, 0.0273], ["C", "2i", 0.263, 1.0008, 0.7437], ["C", "2i", 0.2712, 0.7898, 0.3759], ["C", "2i", 0.3266, 0.7743, 0.926], ["C", "2i", 0.3901, 0.3525, 0.591], ["C", "2i", 0.4364, 0.7562, 0.4482], ["C", "2i", 0.4388, 0.8276, 0.5696], ["H", "2i", 0.0258, 0.5633, 0.6075], ["H", "2i", 0.0136, 0.5817, 0.1356], ["H", "2i", 0.0861, 0.2967, 0.2732], ["H", "2i", 0.1078, 0.0367, 0.1754], ["H", "2i", 0.1631, 0.9557, 0.5673], ["H", "2i", 0.1578, 0.1202, 0.7388], ["H", "2i", 0.2236, 0.2299, -0.0053], ["H", "2i", 0.2896, 0.7239, 0.2862], ["H", "2i", 0.366, 0.5827, 0.0841], ["H", "2i", 0.4041, 0.0276, 0.7597], ["H", "2i", 0.4809, 0.776, 0.9027], ["O", "2i", 0.1154, 0.8844, 0.4068], ["N", "2i", 0.0934, 0.3576, 0.3519], ["N", "2i", 0.2364, 0.391, 0.5288], ["N", "2i", 0.2809, 0.9319, 0.6183], ["N", "2i", 0.4047, 0.2078, 0.3651], ["Cl", "2i", 0.3653, 0.4517, 0.7356]], "relaxed_in": "r²SCAN+rVV10", "starting_structure": "a measured one from the Crystallography Open Database"}, "ground_state": {"method": "r²SCAN+rVV10", "program": "dft", "energy_above_hull_meV_per_atom": 227, "band_gap_eV": 3.05, "magnetic_order": "none"}, "notes_on_the_results": {"notes": ["Spin–orbit coupling doesn't change the gap in r²SCAN on this structure, and so is taken not to change HSE06's."]}, "run_times": {"this_property": ["HSE06 single point with band energies (58 atoms, 12 k-points, bands at 7 k-points): 42 s on 16 vCPUs (Intel Xeon).", "r²SCAN single point, 2 runs (58 atoms): 13 s (18 k-points) and 26 s (72 k-points) on 16 vCPUs (Intel Xeon).", "r²SCAN single point with band energies, 3 runs (58 atoms, 18 k-points): from 18 s (bands at 15 k-points) to 37 s (bands at 74 k-points) on 16 vCPUs (Intel Xeon), summing to 83 s.", "r²SCAN+SOC single point with band energies (58 atoms, 18 k-points, with a search for the band edges over many further k-points): 35 s on 16 vCPUs (Intel Xeon).", "Together these used 53 vCPU-minutes.", "Of these, the runs added for a study of the band edges with spin–orbit coupling (methods run: r²SCAN, r²SCAN+SOC) used 42 vCPU-minutes.", "A calculation may also rest on runs that weren't added for it."]}}